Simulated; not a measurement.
{"formula": "MgHg3Te4", "space_group": "P-43m", "property": "refractive index and optical absorption", "method": {"name": "r²SCAN with spin–orbit coupling, by independent particles, with the shift that would give HSE06's gap without the coupling, and without excitons, local fields or phonons", "program": "dft", "known_error": "In our tests it missed 15 measured gaps of compounds of Tl, Pb or Bi by 0.4 eV on average, mostly too low, and eight refractive indices were 4% too high."}, "notes": ["Each transition is smeared by 0.1 eV, which limits how well an onset is placed.", "The remaining notes are on the crystal's structure and ground state.", "The ground state's two gaps alone don't show whether spin–orbit coupling has inverted the bands.", "With spin–orbit coupling a gap in r²SCAN+rVV10 is usually too narrow, unless the bands are inverted, so it needn't be nearer the real one than the gap without."], "caution": "Some of these results are doubtful; see the notes after them.", "values": {"refractive_index_at_long_wavelengths": 3.38, "electronic_permittivity": 11.4, "refractive_index_at_589_nm": 3.74, "abbe_number": null, "onset_of_direct_absorption_at_1_per_μm_eV": 0.52, "onset_above_band_gap_eV": 0.0, "onset_of_direct_absorption_at_10_per_μm_eV": 1.92, "direct_absorption_at_589_nm_per_μm": 15, "efficiency_of_an_ideal_solar_cell_0.5_μm_thick_by_direct_absorption_percent": 15.1}, "structure": {"cell": {"a": 6.504}, "sites": [["Mg", "1a", 0, 0, 0], ["Hg", "3c", 0, 0.5, 0.5], ["Te", "4e", 0.2473, 0.2473, 0.2473]], "relaxed_in": "r²SCAN+rVV10", "starting_structure": "a calculated one, made by putting other elements into a structure from the Materials Project or the Crystallography Open Database and relaxing it with the learned potential PET-OMat"}, "ground_state": {"method": "r²SCAN+rVV10", "program": "dft", "energy_above_hull_meV_per_atom": 13, "magnetic_order": "none"}, "notes_on_the_results": {"notes": ["Every transition is moved up by 0.36 eV, which without the coupling would make the least direct gap 0.77 eV, as in HSE06. The coupling narrows r²SCAN's least direct gap by 0.24 eV, to 0.16 eV, which the shift makes 0.52 eV. It narrows r²SCAN's band gap by 0.24 eV, and the same change turns the 0.77 eV in HSE06 into 0.52 eV.", "Up to 8 eV, the mean ε₂, smoothed, has peaks of 9.4 at 2.7 eV, 9.7 at 4.5 eV and 8.7 at 5.6 eV.", "Light of 589 nm lies above the direct gap, so the index there is the real part of a complex one, which we haven't tested and which can change fast with the wavelength. The index doesn't rise from 656 nm to 486, where it is 3.54 and 3.40, so it has no Abbe number.", "Sunlight (AM1.5G) offers 66.1 mA/cm² above the band gap of 0.52 eV, of which a film 500 nm thick on a mirror, with no reflection at its front, absorbs 62.6. With only the radiative loss of a perfect absorber with that gap, a film's efficiency would be 15.1%. That is as uncertain as the absorption near the edge.", "Without the coupling, by the same functional and shift, absorption would reach 1 per μm at 0.77 eV, which is at its band gap of 0.77 eV; at 589 nm the absorption would be 10 per μm and the index 3.62; a film's efficiency would be 24.2%.", "The shift exceeds the unshifted direct gap with the coupling, so the strength of the absorption near the edge is uncertain.", "The onsets share the error of HSE06's gap. In our tests on 27 semiconductors to which it gave under 1 eV, HSE06 missed the measured gap by 0.2 eV on average.", "The remaining notes are on the crystal's structure and ground state.", "In r²SCAN+rVV10, a gap as narrow as this crystal's is often half the real one, or less."]}, "run_times": {"this_property": ["r²SCAN single point, 2 runs (8 atoms): 3 s (32 k-points) and 5 s (128 k-points) on 4 vCPUs (AMD EPYC).", "r²SCAN single point with band energies, 2 runs (8 atoms, 5×5×5 k-mesh): 6 s (bands at 8 k-points) and 14 s (bands at 36 k-points) on 4 vCPUs (AMD EPYC).", "HSE06 single point with band energies (8 atoms, 54 k-points, bands at 1 k-point): 50 s on 16 vCPUs (AMD EPYC).", "r²SCAN+SOC single point with band energies (8 atoms, 54 k-points, with a search for the band edges): 57 s on 16 vCPUs (AMD EPYC).", "r²SCAN+SOC ground state and band symmetries (8 atoms, 4×4×4 k-mesh): 28 s on 16 vCPUs (AMD EPYC).", "r²SCAN+SOC single point with independent-particle optics (8 atoms, 128 k-points, 3,456-point k-mesh for the optics, 96 empty bands): 9.3 min on 16 vCPUs (AMD EPYC).", "r²SCAN single point with independent-particle optics (8 atoms, 128 k-points, 3,456-point k-mesh for the optics, 48 empty bands): 47 s on 16 vCPUs (AMD EPYC).", "r²SCAN single point with independent-particle optics (8 atoms, 128 k-points, 48 empty bands): 3.7 min on 4 vCPUs (Intel Xeon).", "Together these used 3.6 vCPU-hours."]}}